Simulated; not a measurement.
{"formula": "Rb2Na2BaBi2", "space_group": "R-3m", "property": "Bader charges", "method": {"name": "r²SCAN+rVV10, with Bader's analysis of the density", "program": "our DFT code", "known_error": "In our tests on over 100 crystals, our DFT code's and VASP's mean charges of an element differed by 0.01 e in the median, and by about 0.3 e at most, in perchlorates, where our DFT code's match a calculation with all the electrons."}, "notes": ["A Bader charge is not an oxidation state: in a salt it's usually smaller, and in an alloy it also counts how the atoms share the space.", "Our own script averages the atoms' charges, and gives any maximum of the density on a bond between two like atoms of a non-metal or metalloid to those atoms.", "The values leave out spin–orbit coupling.", "The remaining notes are on the crystal's structure and ground state.", "The ground state's two gaps alone don't show whether spin–orbit coupling has inverted the bands.", "Without spin–orbit coupling, the gap in r²SCAN+rVV10 of a compound of Pb, Bi or Po can be far wider than the real one, as it is in PbTe and Bi₂Te₃.", "With spin–orbit coupling a gap in r²SCAN+rVV10 is usually too narrow, unless the bands are inverted, so it needn't be nearer the real one than the gap without."], "structure": {"cell": {"a": 5.588, "c": 30.134}, "sites": [["Rb", "6c", 0, 0, 0.1336], ["Na", "6c", 0, 0, 0.3887], ["Ba", "3a", 0, 0, 0], ["Bi", "6c", 0, 0, 0.2668]], "relaxed_in": "r²SCAN+rVV10", "starting_structure": "a calculated one from the Alexandria database"}, "values": {"mean_charges_e": {"Rb": 0.67, "Na": 0.76, "Ba": 1.2, "Bi": -2.04}, "mean_basin_volumes_Å3": {"Rb": 34.0, "Na": 11.9, "Ba": 32.6, "Bi": 71.7}}, "ground_state": {"method": "r²SCAN+rVV10", "program": "our DFT code", "energy_above_hull_meV_per_atom": 24, "magnetic_order": "none"}, "run_times": {"this_property": ["Our DFT code, r²SCAN+rVV10 single point with Bader charges (7 atoms, 196 k-points): 27 s on 4 vCPUs (Intel Xeon)."]}}